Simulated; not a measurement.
{"title": "GaBr₃ leaving (*Br)(*P)GaBr₂, on bare GaP(110) (after 3 Br₂)", "sort": "desorption of a product", "process": "chemical etching, by neutral molecules or atoms in a vacuum, with no ions, light or solvent", "equation": "(*Br)(*P)GaBr₂ → the surface without it + GaBr₃(g)", "notation": "A star marks an atom that is bound to the rest of the solid, a dot a dangling bond, and (g) one molecule or atom in the gas.", "surface": "bare GaP(110). The surface had already been through *Ga + *P + Br₂(g) → *Ga–Br + *P–Br. Then came *GaBr + *P + Br₂(g) → *GaBr–Br + *P–Br. Then came *GaBr₂ + *P + Br₂(g) → *GaBr₂–Br + *P–Br. Each earlier step gave the lowest such product that a search found, whatever its barrier. A freer search of one of those steps ended with another bond broken, and the search for this step didn't start from that form, whatever its energy.", "series": [{"series": "A surface atom desorbs with its end groups (the earlier steps: 3 × Br₂ on one cation; what leaves with it: Br₃)", "what_changes": "the surface and its site", "here": "bare GaP(110); Ga"}, {"series": "A surface atom desorbs with its end groups (the surface: bare GaP(110); the earlier steps: 3 × X₂ on one Ga; what leaves with it: X₃; the atom: Ga)", "what_changes": "the halogen X", "here": "Br"}], "method": {"slab": "The slab was cut from the bulk crystal, with 5 atomic layers and a bare, relaxed back. The lowest 2 are held. For this record DFT relaxed all but the 24 held atoms of the slab's 66 (Ga₃₀P₃₀Br₆), in a periodic cell of 11.53 by 10.87 Å at 90° (1.25 nm²) that is 25 Å high.", "dft": "Plane-wave PAW DFT, with a cutoff of 510 eV (around which the plane waves fade out), a 2×2 mesh of k-points shifted from Γ by 0.5 and 0.5 of a step, Gaussian smearing of 0.01 eV and a dipole correction. Each gas is one molecule in a box, at the same cutoff. Structures were converged on r²SCAN+rVV10's own forces, to 0.03 eV/Å unless a doubt says otherwise, by our optimiser, in which a learned potential only chooses the next point. Each energy is then a single point with a search for lower electronic states, magnetic ones included. The values in HSE06-D3(BJ), rev-vdW-DF2, RPBE and ωB97M-V are such single points on r²SCAN+rVV10's structures, and not those methods' own minima or saddles. RPBE has no dispersion term, so can put a state that dispersion binds, as it does a large adsorbed molecule, far too high.", "search": "Paths were searched with the potential PET-MAD (PET-MAD-S 1.6, learned from r²SCAN without spin), with D3(BJ) added. From 1 choice of reacting atoms it relaxed 80 poses with the bonds half made, tried to climb from 2 of them to saddles, and drove the bonds from 10 other starts, and found 10 paths, repeats included. One of the lowest paths was then tried in DFT. A lower path, or another reaction altogether, may exist. Beside those counts, a second search from 22 new starts, with another learned potential, offered DFT no further path. The lowest product was also sought by a second search, from new starts.", "zero_point_terms": "They are harmonic, from the vibrations of 10 atoms at and around the reacting bonds, with all the others held.", "warnings": "The optimiser's points go through the program's interface for dynamics, which can warn of a trajectory's energy whenever the search jumps to an unrelated structure. A real change of electronic state at a given structure shows against its single point, and is then listed as a doubt."}, "known_errors": ["This sort of step hasn't been checked against measurements. Where 17 saddles from the same search were set against experiments, mostly for small molecules on silicon and metals, r²SCAN+rVV10's energy from the gas was off by 0.38 eV on average (70% of their mean size), and too low in 16.", "In a random 44 steps with a whole barrier, a harder search from another seed moved that by a mean 0.04 eV (3%), and lowered no highest saddle by over 0.05 eV, but in two it found only a barrier 0.3 or 0.5 eV (5 or 48%) higher. Of eight with a partial or stray path, it lowered one by 1.05 eV (75% of those barriers' mean). Of 11 with no barrier, it gave a saddle in one. ", "Energies are electronic ones, extrapolated to no smearing, with no zero-point, thermal or entropy terms and no spin–orbit coupling. They hold for this slab and coverage, and the slab's size wasn't varied for this case.", "A surface that earlier steps prepared may not be in its lowest form. "], "reacting_bonds": {"mechanism_searched": "The reacting Ga atom and its Br₃ are drawn away from every atom that holds them. They may rest on others before they desorb.", "site_and_mechanism": "directly", "bonds_to_break": ["Ga49–P59", "Br65–Ga53"]}, "outcome": "No saddle was found. The atoms were dragged into the product's bonding, and fell out of it when they were let go. So as far as it was followed, the step needs only the rise to the products apart. The rest of the way to the gas wasn't calculated.", "values": [{"quantity": "rise with no saddle", "definition": "The energy of the products apart less that of the surface before the step. r²SCAN+rVV10 found no saddle on the way. The other methods didn't test for one.", "eV": {"r²SCAN+rVV10": 1.14, "HSE06-D3(BJ)": 1.48, "rev-vdW-DF2": 0.92, "RPBE": -0.34, "ωB97M-V": 1.16}, "agreement": "The slab's 4 methods with dispersion span 0.56 eV, or 49% of r²SCAN+rVV10's value. RPBE, without dispersion, has the opposite sign to r²SCAN+rVV10.", "zero_point_term_to_add_eV": {"r²SCAN+rVV10": -0.03}}, {"quantity": "largest rise", "definition": "Each method's own largest rise from one state to a later one, between the reactants and the products, among the states that it calculated. In r²SCAN+rVV10 it's from the surface before the step to the products apart.", "eV": {"r²SCAN+rVV10": 1.14, "HSE06-D3(BJ)": 1.48, "rev-vdW-DF2": 0.92, "RPBE": 0.0, "ωB97M-V": 1.16}, "agreement": "The slab's 4 methods with dispersion span 0.56 eV, or 49% of r²SCAN+rVV10's value.", "zero_point_term_to_add_eV": {"r²SCAN+rVV10": -0.03}}, {"quantity": "reaction energy", "definition": "The energy of the products apart less that of the surface before the step. It's negative where the step releases energy. The surface after is the lowest of 2 relaxed forms.", "eV": {"r²SCAN+rVV10": 1.14, "HSE06-D3(BJ)": 1.48, "rev-vdW-DF2": 0.92, "RPBE": -0.34, "ωB97M-V": 1.16}, "agreement": "The slab's 4 methods with dispersion agree on the sign, and span 0.56 eV, or 49% of r²SCAN+rVV10's value. RPBE, without dispersion, has the opposite sign to r²SCAN+rVV10.", "zero_point_term_to_add_eV": {"r²SCAN+rVV10": -0.03}}], "notes": ["A separate search over sites and conformers found no product of this equation alone that lies more than 0.05 eV below this path's."], "states": {"about": "All of these are r²SCAN+rVV10's, unless a key names another method. An atom's number is its place in the cell, and a bonded neighbour is any atom within about 1.3 times the sum of the covalent radii, which at a saddle can be a mere contact. Energies count from the surface before the step, with any arriving gas far away. A slab's gap and edges are those of the whole thin slab at its k-points, surface states and underside included, so they aren't the material's own. Those points omit Γ, so they can overstate even the slab's gap, and serve only to compare states. Where a molecule has no bound empty level, its LUMO is a state of its box. The dipole is the whole cell's, and is positive where its positive end is on top.", "in_order": [{"state": "the surface before the step", "is": "a minimum", "energy_eV": 0.0, "lengths_Å": {"Ga49–P59": 2.43, "Br65–Ga53": 2.52}, "bonded_neighbours_Å": {"Ga49": "Br61 2.29, Br63 2.29, Br65 2.54, P59 2.43", "Ga53": "P57 2.30, P47 2.36, P59 2.39, Br65 2.52", "P59": "Br64 2.30, Ga53 2.39, Ga38 2.40, Ga49 2.43", "Br65": "Ga53 2.52, Ga49 2.54"}, "bader_charges_e": {"Ga49": 1.3, "Ga53": 0.95, "P59": -0.32, "Br65": -0.51}, "gap_eV": {"r²SCAN+rVV10": 1.87, "HSE06-D3(BJ)": 2.32}, "band_edges_from_the_vacuum_eV": {"r²SCAN+rVV10": {"highest_filled": -6.2, "lowest_empty": -4.33}, "HSE06-D3(BJ)": {"highest_filled": -6.47, "lowest_empty": -4.15}}, "dipole_e_Å": -0.25}, {"state": "the path's start", "is": "a minimum", "energy_eV": 0.0, "lengths_Å": {"Ga49–P59": 2.43, "Br65–Ga53": 2.52}}, {"state": "the path's end", "is": "no minimum, but the point to which the atoms were dragged", "energy_eV": 0.74, "lengths_Å": {"Ga49–P59": 4.31, "Br65–Ga53": 4.9}}, {"state": "the surface after the step", "is": "a minimum", "bonded_neighbours_Å": {"Ga53": "P57 2.28, P47 2.33, P59 2.33", "P59": "Ga53 2.33, Ga38 2.37, Br64 2.34"}, "bader_charges_e": {"Ga53": 0.81, "P59": -0.2}, "gap_eV": {"r²SCAN+rVV10": 1.87, "HSE06-D3(BJ)": 2.31}, "band_edges_from_the_vacuum_eV": {"r²SCAN+rVV10": {"highest_filled": -5.78, "lowest_empty": -3.91}, "HSE06-D3(BJ)": {"highest_filled": -6.03, "lowest_empty": -3.72}}, "dipole_e_Å": 0.05}, {"state": "the leaving gas", "is": "a molecule of GaBr₃", "bonded_neighbours_Å": {"Ga49": "Br61 2.25, Br63 2.25, Br65 2.25", "Br65": "Ga49 2.25"}, "bader_charges_e": {"Ga49": 1.37, "Br65": -0.46}, "homo_lumo_gap_eV": {"r²SCAN+rVV10": 4.73, "HSE06-D3(BJ)": 5.56}}]}, "structures": {"about": "Positions in Å of the reacting groups and the atoms that hold them, with the vacuum along +z. The minima and saddles are r²SCAN+rVV10's. The slab is periodic in its plane, so two bonded atoms may be printed a cell apart.", "the path's start": "Ga38 1.98 2.75 11.85; P47 -0.03 -1.33 12.08; Ga49 2.59 0.48 15.89; Ga53 -0.25 0.27 13.79; P57 -2.07 1.63 14.12; P59 1.69 1.66 13.97; Br61 4.14 -1.20 15.84; Br63 2.90 1.84 17.70; Br64 0.88 3.41 15.23; Br65 0.33 -0.66 16.06", "the surface after the step": "Ga38 1.92 2.66 11.95; P47 0.00 -1.36 12.02; Ga53 -0.10 0.43 13.50; P57 -1.96 1.59 14.13; P59 1.91 1.50 14.02; Br64 1.08 3.31 15.25"}, "run_times": ["search for the lowest product with the learned potential PET-MAD and D3(BJ), 6 runs (62 to 66 atoms): 92 to 193 s each on 16 vCPUs (AMD EPYC, Intel Xeon).", "r²SCAN+rVV10 relaxation, with the learned potential PET-MAD choosing the steps, 15 runs (60 to 66 atoms): 34 to 84 s each on 16 vCPUs (AMD EPYC, AMD EPYC 9755, Intel Xeon, Intel Xeon 6975P-C).", "r²SCAN+rVV10 single point, with a search for lower electronic states, 18 runs (60 to 66 atoms): 75 to 179 s each on 16 vCPUs (AMD EPYC, AMD EPYC 9755, Intel Xeon, Intel Xeon 6975P-C, Intel Xeon Platinum 8488C).", "r²SCAN+rVV10 relaxation of a molecule in the DFT code, with the learned potential PET-MAD choosing the steps, 3 runs (2 to 4 atoms): 9 to 41 s each on 8 vCPUs (AMD EPYC, AMD EPYC 9755).", "r²SCAN+rVV10 single point of a molecule in the DFT code, with a search for lower electronic states, 3 runs (2 to 4 atoms): 12 to 25 s each on 8 vCPUs (AMD EPYC, AMD EPYC 9755).", "relaxations with the learned potential PET-MAD and D3(BJ) (66 atoms): 58 s on 8 vCPUs (Intel Xeon).", "search for the step's paths with the learned potential PET-MAD and D3(BJ) (66 atoms): 244 s on 16 vCPUs (AMD EPYC).", "starts for a second search with the learned potential PET-MAD and D3(BJ) (66 atoms): 83 s on 8 vCPUs (Intel Xeon).", "searches for saddles and their ends with a learned potential, and not DFT (66 atoms): 8 s on one shared H100.", "r²SCAN+rVV10 search for saddles and their ends in the DFT code, with the learned potential PET-MAD choosing the steps (66 atoms): 1,077 s on 16 vCPUs (Intel Xeon 6975P-C).", "first guesses at the step's saddles with the learned potential PET-MAD and D3(BJ) (66 atoms): 116 s on 16 vCPUs (AMD EPYC).", "relaxations with a learned potential, and not DFT (62 atoms): 2 s on one shared H100.", "checks of the proposed structures with the learned potential PET-MAD and D3(BJ) (66 atoms): 26 s on 8 vCPUs (AMD EPYC).", "rev-vdW-DF2 single point of a molecule in the DFT code, with a search for lower electronic states (4 atoms): 20 s on 8 vCPUs (AMD EPYC 9755).", "RPBE single point of a molecule in the DFT code, with a search for lower electronic states (4 atoms): 7 s on 8 vCPUs (AMD EPYC 9755).", "HSE06-D3(BJ) single point of a molecule in the DFT code, with a search for lower electronic states (4 atoms): 18 s on 8 vCPUs (AMD EPYC 9755).", "ωB97M-V single point of a molecule in the DFT code, with a search for lower electronic states (4 atoms): 41 s on 8 vCPUs (AMD EPYC 9755).", "rev-vdW-DF2 single point, with a search for lower electronic states, 2 runs (62 to 66 atoms): 79 to 84 s each on 16 vCPUs (Intel Xeon 6975P-C).", "RPBE single point, with a search for lower electronic states, 2 runs (62 to 66 atoms): 63 to 74 s each on 16 vCPUs (AMD EPYC 9755, Intel Xeon 6975P-C).", "HSE06-D3(BJ) single point, with a search for lower electronic states, 2 runs (62 to 66 atoms): 20 s each on one H100.", "ωB97M-V single point, with a search for lower electronic states, 2 runs (62 to 66 atoms): 46 to 47 s each on one H100.", "r²SCAN+rVV10 force constants by finite differences in the DFT code, 2 runs (62 to 66 atoms): 570 to 866 s each on 16 vCPUs (Intel Xeon 6975P-C).", "r²SCAN+rVV10 force constants by finite differences in the DFT code (4 atoms): 69 s on 8 vCPUs (AMD EPYC 9755)."]}